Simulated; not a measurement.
{"formula": "BaCrSn2F8", "space_group": "P-1", "property": "electric field gradients and quadrupole couplings", "method": {"name": "r²SCAN+U+rVV10 (U = 1 eV on Cr)", "program": "dft", "known_error": "In our tests on 74 crystals, none a known magnet or with a U, 83 quadrupole couplings lay typically 10% from the measured ones, but small ones can be far off, and in four salts with nearly degenerate d orbitals Fe's Mössbauer splittings were mostly 1.6 to 3 times too large."}, "notes": ["The gradients are for atoms at rest. Vzz is the tensor's principal value of largest size. A coupling is the size of eQVzz/h, for the isotope's tabulated quadrupole moment Q (Stone, IAEA, INDC(NDS)-0833, 2021). A site's number counts its element's sites in the structure's order.", "Spin–orbit coupling is left out, which can move the gradients at and beside Sn. In our tests it moved some heavy elements' by next to nothing, and Bi's in Bi₂Se₃ by over half.", "The gradients are those of the magnetic state, whose order, uneven filling of the orbitals or slight distortion can give a site a gradient or an asymmetry that the structure's symmetry forbids. Where it makes a site's atoms differ, the largest is given. An NQR line leaves out the hyperfine field of that order, which would split it.", "The remaining notes are on the crystal's structure and ground state.", "In our tests on five chlorides and bromides, the gap in r²SCAN with a U was up to 1.5 eV too narrow. We have tested no fluoride, whose gap may be several eV too narrow.", "r²SCAN+U+rVV10 can choose the wrong magnetic order, or give one to a crystal that really has none."], "caution": "Some of these results are doubtful; see the notes after them.", "structure": {"cell": {"a": 4.199, "b": 6.333, "c": 7.556, "alpha": 79.88, "beta": 68.04, "gamma": 87.25}, "sites": [["Ba", "1a", 0, 0, 0], ["Cr", "1b", 0, 0, 0.5], ["Sn", "2i", 0.3545, 0.4952, 0.2651], ["F", "2i", 0.2227, 0.8522, 0.6679], ["F", "2i", 0.1153, 0.404, 0.8117], ["F", "2i", 0.2984, 0.8655, 0.2792], ["F", "2i", 0.5243, 0.7009, -0.0297]], "relaxed_in": "r²SCAN+U+rVV10 (U = 1 eV on Cr)", "starting_structure": "a calculated one from the Alexandria database"}, "values": {"sites": {"Ba": {"Vzz_1e21_V_per_m2": 10.9, "asymmetry": 0.16, "Vzz_axis": "at 88° to its shortest bond (to F)", "isotope": "137Ba", "quadrupole_coupling_size_MHz": 62.3, "highest_NQR_line_MHz": 31.3}, "Cr": {"Vzz_1e21_V_per_m2": -3.19, "asymmetry": 0.81, "isotope": "53Cr", "quadrupole_coupling_size_MHz": 11.6, "highest_NQR_line_MHz": 6.38}, "Sn": {"Vzz_1e21_V_per_m2": -14.1, "asymmetry": 0.4}, "F1": {"Vzz_1e21_V_per_m2": 6.25, "asymmetry": 0.06}, "F2": {"Vzz_1e21_V_per_m2": 7.8, "asymmetry": 0.22}, "F3": {"Vzz_1e21_V_per_m2": 5.78, "asymmetry": 0.68}, "F4": {"Vzz_1e21_V_per_m2": 5.53, "asymmetry": 0.95}}}, "ground_state": {"method": "r²SCAN+U+rVV10", "program": "dft", "energy_above_hull_meV_per_atom": 72, "magnetic_order": "antiferromagnetic"}, "notes_on_the_results": {"notes": ["Where the asymmetry is near 1, Vzz's sign and axis say little.", "The remaining notes are on the crystal's structure and ground state.", "The crystal's relaxation moved far from the starting structure.", "The crystal's strongest bonds, judged by their lengths, formed layers before its relaxation, and now form a three-dimensional network.", "The electrons with a U may settle in several states, and this is the lowest that a search found in this cell."]}, "run_times": {"this_property": ["r²SCAN+U+rVV10 single point with electric field gradients (24 atoms, 120 k-points, spin-polarised): 53 s on 16 vCPUs (AMD EPYC)."]}}